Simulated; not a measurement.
{"formula": "MgV4S8", "space_group": "F-43m", "property": "Bader charges", "method": {"name": "r²SCAN, with Bader's analysis of the density", "program": "our DFT code", "known_error": "In our tests on over 100 crystals, our DFT code's and VASP's mean charges of an element differed by 0.01 e in the median, and by about 0.3 e at most, in perchlorates, where our DFT code's match a calculation with all the electrons."}, "notes": ["Sites are numbered by element in the order of the structure's list, and are given only where an element's atoms differ by 0.05 e or more.", "A Bader charge is not an oxidation state: in a salt it's usually smaller, and in an alloy it also counts how the atoms share the space.", "Our own script averages the atoms' charges, and gives any maximum of the density on a bond between two like atoms of a non-metal or metalloid to those atoms.", "The remaining notes are on the crystal's structure and ground state.", "r²SCAN can choose the wrong magnetic order, or give one to a crystal that really has none."], "caution": "The crystal's structure or ground state is in some doubt; see the notes after the results.", "values": {"mean_charges_e": {"Mg": 1.67, "V": 1.57, "S": -0.99}, "charges_of_unlike_sites_e": {"S1": -1.11, "S2": -0.88}, "mean_basin_volumes_Å3": {"Mg": 6.0, "V": 9.2, "S": 24.7}}, "structure": {"cell": {"a": 9.869}, "sites": [["Mg", "4a", 0, 0, 0], ["V", "16e", 0.3888, 0.3888, 0.3888], ["S", "16e", 0.1388, 0.1388, 0.1388], ["S", "16e", 0.6246, 0.6246, 0.6246]], "relaxed_in": "r²SCAN", "starting_structure": "a calculated one from the Materials Project"}, "ground_state": {"method": "r²SCAN", "program": "our DFT code", "energy_above_hull_meV_per_atom": 11, "magnetic_order": "ferromagnetic"}, "notes_on_the_results": {"notes": ["The remaining notes are on the crystal's structure and ground state.", "Learned potentials relaxed some other structures of this formula and put them higher, and DFT didn't calculate them, so one may still be lower.", "Without a U, the gap in r²SCAN of a compound with moments on an open d shell can be several times too narrow."]}, "run_times": {"this_property": ["Our DFT code, r²SCAN single point with Bader charges (13 atoms, 6×6×6 k-mesh, spin-polarised): 43 s on 4 vCPUs (AMD EPYC)."]}}